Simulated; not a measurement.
{"material": "amorphous Lu₂Zn₂O₅ on Si", "family": "amorphous insulators on silicon, germanium and other cubic channels", "design": {"channel": "Si", "host": "Lu", "guest": "Zn", "share": 0.5, "nitrogen": 0}, "what": "one periodic stack of amorphous Lu₂Zn₂O₅ and Si(001), with two interfaces", "formula": "Lu28Zn28O86Si88", "method": "A stack is periodic, with two abrupt interfaces on Si(001), and has no native oxide, interlayer, hydrogen or fixed charge. The insulator has just enough extra anions to take the electrons of the faces' cut bonds. The insulator was melted and quenched between the faces by the learned potential PET-MAD, with every mass set to 25 u, under restraints that keep the channel whole, its back bonds free of anions, the anions apart and the film unpolarised. Then r²SCAN relaxed it for up to about eight steps at one k-point, with the channel's inner planes held, and lined up the two sides by the potentials at their atoms. The insulator's edges are medians over 6 cells of the glass alone, which PET-MAD quenched and r²SCAN relaxed. They are from PBE0 with 1/ε∞ of exact exchange, in one snapshot of PET-MAD's zero-point and 300 K vibrations. The channel's edges are HSE06's at r²SCAN's lattice, with the valence edge raised as spin–orbit coupling raises r²SCAN's. The code is our DFT code, but for the channel's lattice and spin–orbit shift and the glass's ε∞, which are VASP's.", "check_against_measurements": {"summary": "This method failed its check, against internal photoemission from one group on 12 channels and photoemission from seven groups on silicon. Between channels, a change in the insulator's conduction edge over the channel's valence edge was 0.68 eV off (root mean square), where 0.5 was allowed and predicting no change gives 0.70. A change of insulator was 0.69 eV off for electrons, against 0.64, and 0.87 for holes, against 0.92. Without silica, both were about twice as far off as predicting no change. Against internal photoemission, the conduction edges of insulators other than silica lay 0.5 eV too low on silicon, on average, and 0.5 eV too high on germanium. Barriers for holes were 0.7 eV too high on average, and Al₂O₃'s and HfO₂'s on silicon 0.9 to 2.3 eV too high. Nine of the alloy channels weren't compared, SiGe among them. The channel's gap, which the barrier for electrons subtracts, is unchecked, as are the density, the permittivity and the bonds.", "properties": {}}, "caveats": ["The potential feels no long-range field, and it sets where the ions near the interface end up, and so the interface's dipole. Melting eight pairs again in r²SCAN moved their mean barriers by up to 0.7 eV, and the standard errors leave that out.", "A stack has a gap if r²SCAN gives it over 0.3 eV at its one k-point. The others are averaged in, and the mean is unsound if they are the majority.", "By our own rule, a cell is partly crystallised if its cations' strongest Bragg peak is over half a perfect crystal's. Glassy ones have 0.15 to 0.4 of it, and some lie between.", "The hybrid's gaps of these glasses can miss those of real films by about 2 eV either way. Silica's is 9.9 eV against a measured 8.9 (Afanas'ev and Stesmans, 2000)."], "against_photoemission": "This very pair wasn't compared. In the check's LaLuO₃ on Si, the insulator's conduction edge over the channel's valence edge is 0.12 eV below one group's measured value, and the barrier for holes is 0.21 eV above what follows from that group's gap of the insulator. In the check's Lu₂O₃ on Si, the insulator's conduction edge over the channel's valence edge is 0.32 eV below one group's measured value, and the barrier for holes is 0.57 eV above what follows from that group's gap of the insulator. This design may miss by another amount.", "this_stack": {"electron_barrier_ev": 0.822, "hole_barrier_ev": 2.461, "r2scan_gap_at_one_k_point_ev": 1.119}, "mean_of_all_stacks": {"electron_barrier_ev": 0.753, "hole_barrier_ev": 2.529, "percent_with_a_gap": 60.0}, "partly_crystallised": false, "strongest_bragg_peak_of_the_cations": 0.206, "mean_atom_of_the_channel_faces": {"bonds_to_insulator_anions": 2.0, "bonds_to_insulator_cations": 0.0, "bonds_along_the_face": 0.0, "share_with_under_four_bonds": 0.0}, "largest_force_left_ev_angstrom": 0.086, "quench_ps": 15.0, "structure_from_learned_potential": {"lattice_angstrom": [[10.88, 0.0, 0.0], [0.0, 10.88, 0.0], [0.0, 0.0, 31.103]], "sites_fractional": [["Si", 0.9839, 0.9702, 0.4411], ["Si", 0.2655, 0.2769, 0.4362], ["Si", 0.9755, 0.4906, 0.4398], ["Si", 0.2806, 0.7618, 0.4361], ["Si", 0.4715, 0.9837, 0.4369], ["Si", 0.7841, 0.2692, 0.4406], ["Si", 0.4871, 0.4716, 0.4387], ["Si", 0.7619, 0.7693, 0.4364], ["Si", 0.122, 0.3853, 0.3951], ["Si", 0.3673, 0.1266, 0.394], ["Si", 0.1274, 0.8684, 0.3954], ["Si", 0.3868, 0.6202, 0.394], ["Si", 0.6302, 0.3654, 0.3961], ["Si", 0.8837, 0.1226, 0.3973], ["Si", 0.6255, 0.8851, 0.3942], ["Si", 0.8681, 0.6248, 0.3937], ["Si", 0.0039, 0.2508, 0.3514], ["Si", 0.2459, 0.999, 0.3504], ["Si", 0.9991, 0.7475, 0.3506], ["Si", 0.2512, 0.5039, 0.3504], ["Si", 0.5009, 0.2468, 0.3509], ["Si", 0.7533, 0.0056, 0.3507], ["Si", 0.5049, 0.752, 0.3504], ["Si", 0.7463, 0.4969, 0.3505], ["Si", 0.125, 0.125, 0.3061], ["Si", 0.375, 0.375, 0.3061], ["Si", 0.125, 0.625, 0.3061], ["Si", 0.375, 0.875, 0.3061], ["Si", 0.625, 0.125, 0.3061], ["Si", 0.875, 0.375, 0.3061], ["Si", 0.625, 0.625, 0.3061], ["Si", 0.875, 0.875, 0.3061], ["Si", 0.0, 0.0, 0.2623], ["Si", 0.25, 0.25, 0.2623], ["Si", 0.0, 0.5, 0.2623], ["Si", 0.25, 0.75, 0.2623], ["Si", 0.5, 0.0, 0.2623], ["Si", 0.75, 0.25, 0.2623], ["Si", 0.5, 0.5, 0.2623], ["Si", 0.75, 0.75, 0.2623], ["Si", 0.125, 0.375, 0.2186], ["Si", 0.375, 0.125, 0.2186], ["Si", 0.125, 0.875, 0.2186], ["Si", 0.375, 0.625, 0.2186], ["Si", 0.625, 0.375, 0.2186], ["Si", 0.875, 0.125, 0.2186], ["Si", 0.625, 0.875, 0.2186], ["Si", 0.875, 0.625, 0.2186], ["Si", 0.0, 0.25, 0.1749], ["Si", 0.25, 0.0, 0.1749], ["Si", 0.0, 0.75, 0.1749], ["Si", 0.25, 0.5, 0.1749], ["Si", 0.5, 0.25, 0.1749], ["Si", 0.75, 0.0, 0.1749], ["Si", 0.5, 0.75, 0.1749], ["Si", 0.75, 0.5, 0.1749], ["Si", 0.125, 0.125, 0.1312], ["Si", 0.375, 0.375, 0.1312], ["Si", 0.125, 0.625, 0.1312], ["Si", 0.375, 0.875, 0.1312], ["Si", 0.625, 0.125, 0.1312], ["Si", 0.875, 0.375, 0.1312], ["Si", 0.625, 0.625, 0.1312], ["Si", 0.875, 0.875, 0.1312], ["Si", 0.9988, 0.0017, 0.085], ["Si", 0.2463, 0.2536, 0.0851], ["Si", 0.9993, 0.5026, 0.0852], ["Si", 0.2484, 0.7528, 0.0888], ["Si", 0.4961, 0.0035, 0.0885], ["Si", 0.7514, 0.2483, 0.0864], ["Si", 0.4981, 0.5035, 0.0874], ["Si", 0.7503, 0.7509, 0.0856], ["Si", 0.1219, 0.3767, 0.0387], ["Si", 0.3775, 0.1299, 0.0429], ["Si", 0.1328, 0.8785, 0.0431], ["Si", 0.3669, 0.6263, 0.0448], ["Si", 0.6299, 0.3846, 0.0449], ["Si", 0.8702, 0.1205, 0.0384], ["Si", 0.6152, 0.8757, 0.045], ["Si", 0.8798, 0.6342, 0.0393], ["Si", 0.9697, 0.2741, 0.9959], ["Si", 0.2746, 0.9872, 0.9988], ["Si", 0.0336, 0.7396, 0.997], ["Si", 0.2332, 0.5246, 0.9964], ["Si", 0.5207, 0.2455, 0.0026], ["Si", 0.7086, 0.0156, 0.9979], ["Si", 0.4719, 0.7674, 0.0017], ["Si", 0.7687, 0.4897, 0.9979], ["O", 0.2968, 0.1907, 0.7438], ["Zn", 0.5386, 0.4262, 0.8335], ["Zn", 0.8702, 0.5467, 0.5553], ["O", 0.2691, 0.9613, 0.5452], ["O", 0.0887, 0.776, 0.6555], ["Zn", 0.269, 0.5101, 0.8843], ["Lu", 0.1831, 0.2749, 0.8038], ["Lu", 0.9748, 0.0246, 0.8399], ["O", 0.837, 0.6814, 0.7053], ["O", 0.3195, 0.4772, 0.5443], ["O", 0.9097, 0.9828, 0.9012], ["O", 0.1172, 0.6957, 0.7421], ["O", 0.8424, 0.1339, 0.5854], ["Zn", 0.6766, 0.0584, 0.4986], ["O", 0.0545, 0.994, 0.7365], ["Zn", 0.3905, 0.9724, 0.8167], ["O", 0.891, 0.7309, 0.5485], ["Lu", 0.0141, 0.4963, 0.7456], ["Zn", 0.893, 0.7734, 0.8241], ["O", 0.6961, 0.5583, 0.5673], ["O", 0.0163, 0.2048, 0.6597], ["O", 0.8222, 0.925, 0.8033], ["Lu", 0.0366, 0.7463, 0.5021], ["O", 0.1515, 0.6346, 0.8663], ["Zn", 0.9727, 0.0512, 0.5527], ["Lu", 0.2933, 0.1679, 0.8965], ["O", 0.3774, 0.657, 0.7876], ["O", 0.2803, 0.6458, 0.6189], ["O", 0.394, 0.8934, 0.6209], ["Lu", 0.4898, 0.8892, 0.9139], ["O", 0.2066, 0.3421, 0.8772], ["O", 0.0333, 0.9878, 0.4918], ["Lu", 0.9837, 0.822, 0.7098], ["O", 0.4786, 0.0819, 0.9036], ["O", 0.6644, 0.5652, 0.8279], ["Zn", 0.2257, 0.0286, 0.7329], ["O", 0.7421, 0.148, 0.8577], ["O", 0.1139, 0.1159, 0.8788], ["O", 0.6988, 0.7253, 0.4794], ["Zn", 0.9735, 0.1536, 0.7399], ["O", 0.5523, 0.2342, 0.6796], ["Lu", 0.4571, 0.9456, 0.5531], ["Lu", 0.4527, 0.0659, 0.6588], ["Zn", 0.1456, 0.143, 0.616], ["O", 0.6254, 0.3796, 0.8888], ["O", 0.6313, 0.1469, 0.9862], ["O", 0.5582, 0.0318, 0.7937], ["O", 0.6639, 0.7473, 0.6238], ["O", 0.1254, 0.6247, 0.9847], ["O", 0.565, 0.9421, 0.6979], ["O", 0.2613, 0.1076, 0.6618], ["Lu", 0.9746, 0.384, 0.6314], ["O", 0.8843, 0.8566, 0.4522], ["O", 0.229, 0.7094, 0.4811], ["O", 0.0634, 0.8493, 0.8365], ["O", 0.2049, 0.237, 0.4823], ["O", 0.8677, 0.7041, 0.8845], ["Zn", 0.459, 0.7989, 0.7382], ["O", 0.1063, 0.1763, 0.5561], ["Lu", 0.4633, 0.7134, 0.6256], ["O", 0.4115, 0.6909, 0.6921], ["Zn", 0.3112, 0.4717, 0.6084], ["O", 0.6369, 0.842, 0.8727], ["O", 0.6933, 0.9518, 0.9509], ["Lu", 0.8087, 0.2814, 0.81], ["O", 0.5076, 0.0361, 0.4844], ["O", 0.6371, 0.301, 0.5669], ["O", 0.1364, 0.7316, 0.5592], ["O", 0.3838, 0.8415, 0.858], ["Zn", 0.0277, 0.5316, 0.839], ["O", 0.3843, 0.369, 0.8076], ["O", 0.8668, 0.3807, 0.984], ["O", 0.0082, 0.8123, 0.9528], ["O", 0.0778, 0.2996, 0.7415], ["O", 0.1479, 0.4734, 0.7957], ["Zn", 0.9181, 0.0615, 0.6444], ["Zn", 0.3213, 0.4985, 0.7724], ["Zn", 0.1959, 0.0804, 0.5114], ["Zn", 0.6792, 0.9891, 0.8404], ["O", 0.512, 0.71, 0.9555], ["O", 0.4927, 0.4839, 0.6238], ["Lu", 0.7366, 0.6056, 0.7616], ["Zn", 0.6061, 0.326, 0.6286], ["O", 0.5455, 0.507, 0.4838], ["Zn", 0.6745, 0.1035, 0.5849], ["O", 0.915, 0.4057, 0.8647], ["O", 0.3751, 0.3733, 0.448], ["O", 0.9171, 0.6205, 0.7964], ["O", 0.6216, 0.3174, 0.7832], ["Lu", 0.461, 0.2055, 0.7809], ["O", 0.6162, 0.7719, 0.7697], ["O", 0.0389, 0.9765, 0.6051], ["O", 0.2207, 0.0451, 0.9545], ["O", 0.3069, 0.4948, 0.9525], ["O", 0.3762, 0.8724, 0.4486], ["O", 0.7784, 0.3778, 0.6522], ["O", 0.88, 0.3793, 0.4537], ["Lu", 0.7494, 0.5806, 0.6515], ["O", 0.8372, 0.4199, 0.7565], ["O", 0.9517, 0.3882, 0.557], ["O", 0.0201, 0.553, 0.4847], ["Lu", 0.2037, 0.866, 0.6037], ["Zn", 0.3039, 0.6598, 0.5377], ["O", 0.1816, 0.3529, 0.6112], ["Lu", 0.6898, 0.7479, 0.5462], ["O", 0.5103, 0.0931, 0.596], ["Lu", 0.1466, 0.3611, 0.5395], ["O", 0.9909, 0.2024, 0.8105], ["O", 0.0122, 0.2202, 0.9499], ["Lu", 0.505, 0.502, 0.9361], ["O", 0.3292, 0.1357, 0.8298], ["Lu", 0.5363, 0.4632, 0.5485], ["Lu", 0.7737, 0.5294, 0.8843], ["O", 0.4719, 0.7363, 0.5533], ["Lu", 0.6327, 0.1937, 0.9118], ["O", 0.444, 0.559, 0.8755], ["Lu", 0.208, 0.7518, 0.8023], ["O", 0.6371, 0.5146, 0.7089], ["Zn", 0.0488, 0.757, 0.8951], ["O", 0.8344, 0.9513, 0.6847], ["O", 0.482, 0.3027, 0.9561], ["O", 0.3168, 0.8993, 0.7638], ["Lu", 0.7018, 0.975, 0.7493], ["O", 0.0806, 0.4775, 0.6808], ["Zn", 0.0354, 0.2867, 0.8903], ["Zn", 0.9984, 0.7191, 0.6032], ["O", 0.3827, 0.885, 0.9828], ["Zn", 0.0463, 0.0383, 0.9336], ["Zn", 0.6952, 0.8679, 0.6637], ["Lu", 0.5216, 0.7088, 0.8309], ["O", 0.7069, 0.5348, 0.9527], ["Zn", 0.7968, 0.8521, 0.9117], ["Lu", 0.203, 0.295, 0.6907], ["O", 0.7586, 0.207, 0.4885], ["O", 0.7941, 0.158, 0.7477], ["Zn", 0.4722, 0.5126, 0.6926], ["O", 0.6713, 0.949, 0.5454], ["Zn", 0.8076, 0.2867, 0.5478], ["Lu", 0.705, 0.3196, 0.7165], ["O", 0.3149, 0.4568, 0.7097], ["O", 0.9184, 0.5722, 0.6187], ["Lu", 0.2138, 0.6313, 0.684]]}, "structure_after_r2scan": {"lattice_angstrom": [[10.88, 0.0, 0.0], [0.0, 10.88, 0.0], [0.0, 0.0, 31.103]], "sites_fractional": [["Si", 0.9827, 0.9656, 0.4395], ["Si", 0.2671, 0.2793, 0.4347], ["Si", 0.9818, 0.4874, 0.4398], ["Si", 0.2787, 0.7618, 0.4369], ["Si", 0.4699, 0.9841, 0.4371], ["Si", 0.7865, 0.2679, 0.4398], ["Si", 0.4901, 0.4715, 0.4377], ["Si", 0.7584, 0.7696, 0.4358], ["Si", 0.1238, 0.3856, 0.3934], ["Si", 0.3677, 0.1264, 0.3938], ["Si", 0.1279, 0.8667, 0.3946], ["Si", 0.3866, 0.6211, 0.3949], ["Si", 0.6322, 0.3651, 0.3957], ["Si", 0.8843, 0.121, 0.3966], ["Si", 0.6242, 0.8862, 0.394], ["Si", 0.8687, 0.6235, 0.3951], ["Si", 0.004, 0.2507, 0.3508], ["Si", 0.2465, 0.9987, 0.35], ["Si", 0.9979, 0.7461, 0.3505], ["Si", 0.2532, 0.5056, 0.3499], ["Si", 0.5015, 0.2471, 0.3506], ["Si", 0.7525, 0.005, 0.3503], ["Si", 0.5038, 0.752, 0.3504], ["Si", 0.7481, 0.4967, 0.3504], ["Si", 0.125, 0.125, 0.3061], ["Si", 0.375, 0.375, 0.3061], ["Si", 0.125, 0.625, 0.3061], ["Si", 0.375, 0.875, 0.3061], ["Si", 0.625, 0.125, 0.3061], ["Si", 0.875, 0.375, 0.3061], ["Si", 0.625, 0.625, 0.3061], ["Si", 0.875, 0.875, 0.3061], ["Si", 0.0, 0.0, 0.2623], ["Si", 0.25, 0.25, 0.2623], ["Si", 0.0, 0.5, 0.2623], ["Si", 0.25, 0.75, 0.2623], ["Si", 0.5, 0.0, 0.2623], ["Si", 0.75, 0.25, 0.2623], ["Si", 0.5, 0.5, 0.2623], ["Si", 0.75, 0.75, 0.2623], ["Si", 0.125, 0.375, 0.2186], ["Si", 0.375, 0.125, 0.2186], ["Si", 0.125, 0.875, 0.2186], ["Si", 0.375, 0.625, 0.2186], ["Si", 0.625, 0.375, 0.2186], ["Si", 0.875, 0.125, 0.2186], ["Si", 0.625, 0.875, 0.2186], ["Si", 0.875, 0.625, 0.2186], ["Si", 0.0, 0.25, 0.1749], ["Si", 0.25, 0.0, 0.1749], ["Si", 0.0, 0.75, 0.1749], ["Si", 0.25, 0.5, 0.1749], ["Si", 0.5, 0.25, 0.1749], ["Si", 0.75, 0.0, 0.1749], ["Si", 0.5, 0.75, 0.1749], ["Si", 0.75, 0.5, 0.1749], ["Si", 0.125, 0.125, 0.1312], ["Si", 0.375, 0.375, 0.1312], ["Si", 0.125, 0.625, 0.1312], ["Si", 0.375, 0.875, 0.1312], ["Si", 0.625, 0.125, 0.1312], ["Si", 0.875, 0.375, 0.1312], ["Si", 0.625, 0.625, 0.1312], ["Si", 0.875, 0.875, 0.1312], ["Si", 0.9987, 0.0011, 0.0857], ["Si", 0.2457, 0.2531, 0.0854], ["Si", 0.9988, 0.502, 0.0849], ["Si", 0.2487, 0.7519, 0.0893], ["Si", 0.4964, 0.0019, 0.0884], ["Si", 0.7513, 0.2466, 0.0872], ["Si", 0.4986, 0.5024, 0.0879], ["Si", 0.751, 0.7494, 0.0857], ["Si", 0.1188, 0.3727, 0.0385], ["Si", 0.3742, 0.1269, 0.0432], ["Si", 0.1322, 0.8781, 0.0441], ["Si", 0.3645, 0.6218, 0.0456], ["Si", 0.629, 0.3815, 0.0458], ["Si", 0.8667, 0.1161, 0.0396], ["Si", 0.6137, 0.8704, 0.0451], ["Si", 0.8781, 0.6324, 0.0384], ["Si", 0.9659, 0.2655, 0.9969], ["Si", 0.2729, 0.9829, 0.9988], ["Si", 0.0342, 0.7412, 0.9977], ["Si", 0.228, 0.5231, 0.9977], ["Si", 0.5184, 0.2421, 0.0043], ["Si", 0.7054, 0.012, 0.9988], ["Si", 0.4693, 0.7614, 0.0027], ["Si", 0.7679, 0.4823, 0.9984], ["O", 0.3253, 0.1409, 0.7249], ["Zn", 0.525, 0.4138, 0.8332], ["Zn", 0.8592, 0.558, 0.5593], ["O", 0.2624, 0.9914, 0.5496], ["O", 0.0968, 0.7908, 0.6599], ["Zn", 0.2602, 0.4988, 0.889], ["Lu", 0.1712, 0.2761, 0.8107], ["Lu", 0.9803, 0.0075, 0.8349], ["O", 0.84, 0.6744, 0.7105], ["O", 0.3107, 0.4818, 0.5415], ["O", 0.9038, 0.968, 0.8953], ["O", 0.109, 0.6794, 0.7414], ["O", 0.8317, 0.1418, 0.5857], ["Zn", 0.6694, 0.0648, 0.5001], ["O", 0.049, 0.9867, 0.7487], ["Zn", 0.3848, 0.9569, 0.8194], ["O", 0.8823, 0.732, 0.5453], ["Lu", 0.009, 0.4897, 0.7464], ["Zn", 0.885, 0.7613, 0.8273], ["O", 0.6831, 0.5653, 0.568], ["O", 0.0102, 0.2089, 0.6562], ["O", 0.8163, 0.9118, 0.8037], ["Lu", 0.037, 0.7492, 0.5034], ["O", 0.1419, 0.6182, 0.8704], ["Zn", 0.9531, 0.049, 0.5513], ["Lu", 0.2827, 0.1515, 0.8965], ["O", 0.3754, 0.6358, 0.7888], ["O", 0.2763, 0.636, 0.6165], ["O", 0.3877, 0.8942, 0.6233], ["Lu", 0.4887, 0.8825, 0.9157], ["O", 0.1961, 0.3299, 0.8803], ["O", 0.0323, 0.9816, 0.4901], ["Lu", 0.9813, 0.8197, 0.7131], ["O", 0.4681, 0.075, 0.9031], ["O", 0.6572, 0.555, 0.8293], ["Zn", 0.2218, 0.0079, 0.7447], ["O", 0.7255, 0.1423, 0.8585], ["O", 0.1047, 0.103, 0.8785], ["O", 0.6891, 0.733, 0.4787], ["Zn", 0.9658, 0.1493, 0.7459], ["O", 0.548, 0.2391, 0.6784], ["Lu", 0.4482, 0.9532, 0.5556], ["Lu", 0.4354, 0.0703, 0.6628], ["Zn", 0.1378, 0.177, 0.6041], ["O", 0.6162, 0.3717, 0.889], ["O", 0.6278, 0.1428, 0.9873], ["O", 0.5503, 0.0228, 0.7958], ["O", 0.6574, 0.7509, 0.6262], ["O", 0.1246, 0.6262, 0.9838], ["O", 0.5638, 0.951, 0.6971], ["O", 0.238, 0.0965, 0.6443], ["Lu", 0.9655, 0.3926, 0.63], ["O", 0.8829, 0.8533, 0.4512], ["O", 0.2269, 0.7141, 0.4825], ["O", 0.0615, 0.8285, 0.8366], ["O", 0.2028, 0.2442, 0.4806], ["O", 0.8641, 0.6911, 0.888], ["Zn", 0.443, 0.7665, 0.7428], ["O", 0.0716, 0.1859, 0.548], ["Lu", 0.4557, 0.7153, 0.6262], ["O", 0.3988, 0.6781, 0.6921], ["Zn", 0.3067, 0.4633, 0.6053], ["O", 0.634, 0.8308, 0.8738], ["O", 0.6934, 0.9508, 0.951], ["Lu", 0.7929, 0.2721, 0.8115], ["O", 0.5029, 0.0368, 0.4849], ["O", 0.6296, 0.3034, 0.5652], ["O", 0.1333, 0.7599, 0.5611], ["O", 0.3824, 0.8292, 0.8621], ["Zn", 0.0164, 0.5194, 0.8424], ["O", 0.3687, 0.3495, 0.8048], ["O", 0.8661, 0.3743, 0.9834], ["O", 0.0126, 0.8191, 0.9535], ["O", 0.0921, 0.2809, 0.7445], ["O", 0.1428, 0.4749, 0.7976], ["Zn", 0.9151, 0.0622, 0.6431], ["Zn", 0.3187, 0.4812, 0.7678], ["Zn", 0.1804, 0.0873, 0.5094], ["Zn", 0.678, 0.9797, 0.8422], ["O", 0.5086, 0.703, 0.9563], ["O", 0.4841, 0.4787, 0.6229], ["Lu", 0.7303, 0.5968, 0.7637], ["Zn", 0.6025, 0.3291, 0.6272], ["O", 0.5499, 0.5054, 0.4828], ["Zn", 0.6649, 0.1093, 0.5871], ["O", 0.9057, 0.3922, 0.8667], ["O", 0.3784, 0.3728, 0.4468], ["O", 0.9107, 0.6083, 0.7994], ["O", 0.6078, 0.3093, 0.7825], ["Lu", 0.4511, 0.1891, 0.777], ["O", 0.6061, 0.7626, 0.771], ["O", 0.9943, 0.9487, 0.6005], ["O", 0.2173, 0.0355, 0.9539], ["O", 0.3028, 0.4893, 0.9542], ["O", 0.3734, 0.874, 0.4483], ["O", 0.7734, 0.3868, 0.6522], ["O", 0.8847, 0.3763, 0.453], ["Lu", 0.7486, 0.5905, 0.6549], ["O", 0.8321, 0.4104, 0.7574], ["O", 0.9374, 0.4007, 0.5574], ["O", 0.0364, 0.5399, 0.4855], ["Lu", 0.193, 0.907, 0.6094], ["Zn", 0.2912, 0.6685, 0.5441], ["O", 0.1658, 0.3592, 0.6047], ["Lu", 0.6794, 0.7534, 0.5454], ["O", 0.5018, 0.0974, 0.5994], ["Lu", 0.1292, 0.3785, 0.5316], ["O", 0.9778, 0.197, 0.8123], ["O", 0.0032, 0.2017, 0.9514], ["Lu", 0.4998, 0.4946, 0.937], ["O", 0.3093, 0.1215, 0.8247], ["Lu", 0.5282, 0.4656, 0.5475], ["Lu", 0.7665, 0.5177, 0.8857], ["O", 0.4665, 0.7452, 0.5546], ["Lu", 0.6214, 0.1874, 0.9131], ["O", 0.4348, 0.5436, 0.8756], ["Lu", 0.1949, 0.7151, 0.8035], ["O", 0.63, 0.5127, 0.7101], ["Zn", 0.0443, 0.7475, 0.8967], ["O", 0.837, 0.9484, 0.6855], ["O", 0.4794, 0.2994, 0.9579], ["O", 0.3063, 0.8704, 0.77], ["Lu", 0.6904, 0.9631, 0.7506], ["O", 0.0745, 0.4659, 0.6817], ["Zn", 0.0201, 0.2692, 0.8928], ["Zn", 0.9863, 0.753, 0.6025], ["O", 0.3812, 0.8799, 0.9837], ["Zn", 0.0354, 0.0183, 0.9329], ["Zn", 0.6901, 0.886, 0.6605], ["Lu", 0.5145, 0.6969, 0.8334], ["O", 0.7013, 0.5247, 0.9536], ["Zn", 0.7907, 0.8434, 0.9119], ["Lu", 0.1921, 0.2749, 0.688], ["O", 0.7582, 0.2072, 0.4877], ["O", 0.7847, 0.1508, 0.7495], ["Zn", 0.466, 0.4983, 0.6894], ["O", 0.6631, 0.9551, 0.5471], ["Zn", 0.8014, 0.2913, 0.547], ["Lu", 0.6993, 0.316, 0.7158], ["O", 0.3083, 0.4378, 0.7069], ["O", 0.9184, 0.5933, 0.6209], ["Lu", 0.2024, 0.6246, 0.6801]]}, "definitions": "The barrier for holes is the channel's valence edge less the insulator's, and that for electrons is the insulator's conduction edge less the channel's. By our own rule, the glass's valence edge passes over one filled level for every 20 anions, which in oxides usually puts it 0.2 to 0.7 eV under the highest, and with nitrogen can put it further. Its conduction edge passes over up to as many empty levels that are spread over fewer than ten atoms.", "run_times": ["r²SCAN and HSE06 on the channel's crystal in our DFT code (8 atoms): 26 s on 16 vCPUs (Intel Xeon).", "melt, quench and vibrations of the glass with PET-MAD, 6 runs (117 atoms): 1,003 to 3,613 s each on 4 vCPUs (AMD EPYC, Intel Xeon).", "r²SCAN relaxation of the glass in our DFT code, 6 runs (117 atoms): 285 to 1,067 s each on 16 vCPUs (AMD EPYC, Intel Xeon).", "levels of the glass in our DFT code, once with HSE06 and twice with dielectric-dependent PBE0, 6 runs (117 atoms): 685 to 1,386 s each on 16 vCPUs (AMD EPYC, Intel Xeon).", "melt and quench of the insulator on the channel with PET-MAD, 10 runs (230 atoms): 539 to 2,230 s each on 16 vCPUs (AMD EPYC, Intel Xeon).", "r²SCAN relaxation of the stack in our DFT code, 10 runs (230 atoms): 140 to 418 s each on 16 vCPUs (AMD EPYC, Intel Xeon)."]}